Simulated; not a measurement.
{"subject": "Segregation of H to the coincidence interface of Ru(0001) with TiN(001)", "series": ["Guests at the coincidence interface of Ru(0001) with TiN(001), in which the guest changes", "H at the interfaces of Ru (hcp), in which the other material or the faces that meet changes"], "method": "Plane-wave PAW r²SCAN, at a cutoff of 510 eV, with no spin–orbit coupling, zero-point energy or entropy. The periodic cell has 184 sites and one guest for every 1.01 nm² of the interface, 9.8 Å from its images. Its size is fixed, and its second interface, whose atoms are held, is 12.9 Å away across the Ru. The learned potential PET-MAD proposed forms at the interface from 112 starts. r²SCAN relaxed 7 of those forms, mostly the likeliest to be lowest. The perfect crystal, in a cell of 96 sites, was searched likewise. The starts had the guest both on sites and in holes, and an atom that it replaces goes to the perfect crystal. A guest beside a vacancy wasn't tried, and a large one may lie lower there. Nor was it tried on the sites of the TiN or inside that, where it may lie lower. Relaxations ran to 0.015 eV/Å, looser than the program's default, on 4 k-points with a Gaussian smearing of 0.25 eV. Each energy is a single point on 26 k-points, at a smearing of 0.15 eV, with a search for lower electronic states, extrapolated to no smearing. In those the program solves a few k-points and interpolates to the rest, which isn't its default, and the search's trials take a coarser mesh. The other cells' meshes are about as dense. The other methods are such single points on r²SCAN's lowest structures, scaled to their own volume of Ru: PBEsol (480 eV, lengths × 0.9954) and RPBE (480 eV, lengths × 1.0116). Neighbours are an element's atoms up to 1.25 times as far as its nearest. A segregation energy is a form's energy less that of the guest's lowest form in the perfect crystal, so a negative one means that the interface binds it. Whether the guest would dissolve or precipitate isn't tested.", "known_errors": "In our tests on 6 cases at interfaces, twice the area moved the lowest segregation energy by 0.04 eV on average (8% of the mean size, and at most 0.11 eV), and the change in the work of separation by 0.07 eV on average (8% of the mean size, and at most 0.18 eV). Harder searches on other potentials found a form over 0.05 eV lower, in the bulk or at the interface, in none of 20 random cases, and on the faces in 4 of 20. None of those tests had a compound wire or SiO2. ", "lab_check": "Too few measurements could be compared to pass or fail our segregation energies at interfaces. Against the only one, a loosely measured enthalpy at Al's interface with Al₂O₃, r²SCAN bound the guest too weakly, by 57% of the measured size.", "clean_interface": {"method": "r²SCAN", "surface_cells_of_wire_and_partner": [16, 11], "angle_between_their_shortest_lattice_vectors_deg": 4.3, "wire_strain_percent": 0, "partner_principal_strains_percent": [3.1, -0.2], "wire_thickness_A": 12.9, "partner_thickness_A": 8.6, "wire_atoms_in_a_full_layer": 16, "wire_atoms_added_at_the_interface": 0, "wires_outer_layers": [{"atoms": 16, "spacing_from_the_partners_first_layer_A": 2.24}], "pairs_across_the_interface": {"Ru-N": {"shortest_A": 2.16, "within_2.6_A": {"pairs_per_nm2": 9.9, "mean_A": 2.26}}, "Ru-Ti": {"shortest_A": 2.44, "within_3.67_A": {"pairs_per_nm2": 48.4, "mean_A": 3.01}}}, "work_of_separation_J_m2": 2.11, "work_of_parting_one_layer_within_the_wire_J_m2": 4.99, "found_by": "learned potentials' searches over translations and the number of the wire's atoms, with the lowest forms relaxed in r²SCAN. The orientation and termination were chosen, and the interface was kept sharp."}, "in_the_perfect_crystal": [{"form": "interstitial", "r²SCAN": {"nearest_site_of_the_clean_cell_A": 1.89, "guest_to_neighbours_A": {"Ru": [1.93, 1.93, 1.93, 1.93, 1.93, 1.93]}, "guest_Voronoi_volume_A3": 7.2, "largest_move_of_the_host_A": 0.04, "guest_Bader_charge_e": -0.23}}, {"form": "interstitial", "r²SCAN": {"nearest_site_of_the_clean_cell_A": 1.63, "guest_to_neighbours_A": {"Ru": [1.73, 1.73, 1.74, 1.74]}, "guest_Voronoi_volume_A3": 8.0, "largest_move_of_the_host_A": 0.1, "guest_Bader_charge_e": -0.28, "above_the_lowest_eV": 0.48}}], "at_the_interface": [{"form": "interstitial, 1.9 Å from the plane", "such_places_per_nm2": 0.99, "r²SCAN": {"nearest_site_of_the_clean_cell_A": 1.82, "guest_to_neighbours_A": {"Ru": [1.89, 1.91, 1.92, 1.93, 2.05, 2.12]}, "guest_Voronoi_volume_A3": 7.7, "largest_move_of_the_host_A": 0.1, "guest_Bader_charge_e": -0.21, "segregation_energy_eV": -0.14}}, {"form": "interstitial, 1.9 Å from the plane", "such_places_per_nm2": 0.99, "r²SCAN": {"nearest_site_of_the_clean_cell_A": 1.84, "guest_to_neighbours_A": {"Ru": [1.91, 1.92, 1.95, 1.98, 1.99, 2.1]}, "guest_Voronoi_volume_A3": 7.7, "largest_move_of_the_host_A": 0.09, "guest_Bader_charge_e": -0.21, "segregation_energy_eV": -0.13}}, {"form": "interstitial, 2.0 Å from the plane", "such_places_per_nm2": 0.99, "r²SCAN": {"nearest_site_of_the_clean_cell_A": 1.76, "guest_to_neighbours_A": {"Ru": [1.84, 1.94, 1.94, 1.95, 1.95, 2.17]}, "guest_Voronoi_volume_A3": 7.6, "largest_move_of_the_host_A": 0.08, "guest_Bader_charge_e": -0.23, "segregation_energy_eV": -0.1}}, {"form": "interstitial, 2.0 Å from the plane", "such_places_per_nm2": 0.99, "r²SCAN": {"nearest_site_of_the_clean_cell_A": 1.82, "guest_to_neighbours_A": {"Ru": [1.88, 1.93, 1.95, 1.95, 1.98, 2.11]}, "guest_Voronoi_volume_A3": 7.6, "largest_move_of_the_host_A": 0.09, "guest_Bader_charge_e": -0.21, "segregation_energy_eV": -0.1}}, {"form": "interstitial, 2.0 Å from the plane", "such_places_per_nm2": 0.99, "r²SCAN": {"nearest_site_of_the_clean_cell_A": 1.77, "guest_to_neighbours_A": {"Ru": [1.85, 1.92, 1.93, 1.96, 1.99, 2.13]}, "guest_Voronoi_volume_A3": 7.6, "largest_move_of_the_host_A": 0.08, "guest_Bader_charge_e": -0.22, "segregation_energy_eV": -0.1}}, {"form": "interstitial, 2.0 Å from the plane", "such_places_per_nm2": 0.99, "r²SCAN": {"nearest_site_of_the_clean_cell_A": 1.78, "guest_to_neighbours_A": {"Ru": [1.91, 1.92, 1.94, 1.98, 2.0, 2.03]}, "guest_Voronoi_volume_A3": 7.6, "largest_move_of_the_host_A": 0.17, "guest_Bader_charge_e": -0.21, "segregation_energy_eV": -0.05}}], "lowest_form": {"segregation_energy_eV": {"r²SCAN": -0.14, "PBEsol": -0.14, "RPBE": -0.13}, "agreement": "The methods agree on the sign. In r²SCAN, PBEsol and RPBE the interface binds the guest. They span 0.01 eV, or 7% of the largest."}, "cohesion": {"method": "The cell is parted between its two materials by 13 Å of vacuum, with a dipole correction, and relaxed. The change in the work of separation is the guest's energy on the faces less that in its lowest form at the interface (Rice and Wang's measure), so a positive one strengthens it and a negative one embrittles it. This is ideal brittle parting, with no plasticity, and it matters only as far as the guest gathers there. r²SCAN relaxed 6 of the potential's forms on the faces. The two materials stay joined at the cell's second interface.", "lab_check": "This sort missed its lab check, of the sign of a guest's effect on adhesion. With the guest in the lowest form that counted on either face, r²SCAN (in some cases r²SCAN+rVV10) had the right sign in 12 of 13 cases where it lowers a measured adhesion, and in 6 of 11 where it raises one (3 of 11 before we found values on oxides' faces unsound, and stopped counting them). With the guest kept on the wire's face those were 9 of 13 and 9 of 11. Most of the measurements are loose, and a bare face can be far more reactive than a real one.", "with_the_guest_on_the_face_of_the_wire": {"form": "added, 1.1 Å beyond the outermost plane of the face of Ru", "r²SCAN": {"guest_to_neighbours_A": {"Ru": [1.89, 1.9, 1.9]}, "largest_move_of_the_host_A": 0.03, "guest_Bader_charge_e": -0.29, "change_in_work_function_eV": 0.01, "segregation_energy_eV": -0.96}, "change_in_work_of_separation_eV_per_guest": {"r²SCAN": -0.82, "PBEsol": -0.77, "RPBE": -0.76}, "at_this_coverage": {"r²SCAN": {"J_m2": -0.13, "percent_of_the_clean_work": -6.1}}, "agreement": "The methods agree on the sign. In r²SCAN, PBEsol and RPBE it lowers the work of separation of the interface. They span 0.06 eV, or 7% of the largest."}, "with_the_guest_on_the_face_of_the_other_material": {"form": "added, 1.8 Å beyond the outermost plane of the face of TiN", "r²SCAN": {"guest_to_neighbours_A": {"Ti": [1.75]}, "largest_move_of_the_host_A": 0.23, "guest_Bader_charge_e": -0.53, "change_in_work_function_eV": 0.61, "segregation_energy_eV": -0.07}, "change_in_work_of_separation_eV_per_guest": {"r²SCAN": 0.07, "PBEsol": 0.44, "RPBE": 0.16}, "at_this_coverage": {"r²SCAN": {"J_m2": 0.01, "percent_of_the_clean_work": 0.5}}, "agreement": "The methods agree on the sign. In r²SCAN, PBEsol and RPBE it raises the work of this parting, which isn't the easiest. They span 0.37 eV, or 84% of the largest."}}, "structure": {"about": "The lowest form at the interface, relaxed in r²SCAN, in Å, from the guest outwards. The interface is normal to z.", "cell": [[-2.704, 9.368, 0.0], [-10.817, 0.0, 0.0], [-0.429, -0.502, 21.452]], "atoms": "H 0.00 0.00 0.00; Ru 1.40 -0.79 0.99; Ru -1.56 -0.64 0.91; Ru 0.00 1.64 1.00; Ru -0.02 -1.43 -1.29; Ru 1.36 0.93 -1.22; Ru -1.37 0.95 -1.32; Ru -0.13 -3.03 0.93; Ru 2.70 -1.40 -1.23; N -0.01 1.08 3.10; Ti -0.35 -1.19 3.08; Ru -2.78 1.73 0.65; Ru -2.71 -1.41 -1.45; Ru 2.74 1.87 0.93; Ru -0.01 3.26 -1.27; Ru 1.34 -0.62 -3.42; Ti 2.05 0.57 3.09; Ru -1.35 -0.61 -3.48; N 1.68 -1.50 3.08; Ru 0.00 1.72 -3.42; Ti -2.05 1.37 3.03; N -2.43 -0.69 3.00; Ru -2.70 -2.97 0.54; Ru 2.78 -2.98 0.78; Ru -4.07 -0.61 0.59; Ru 1.33 -3.75 -1.28; Ru 4.07 -0.52 0.96; Ru -1.33 -3.74 -1.44; Ru 4.02 0.97 -1.25; Ru -1.39 3.99 0.95; Ru 1.39 4.12 0.77; Ru -4.07 0.93 -1.44; Ti 0.34 3.19 3.09; Ru 2.70 3.31 -1.27; Ru -2.68 3.28 -1.39; N -0.71 -3.24 3.03; Ru 0.01 -2.94 -3.46; Ru 2.68 1.72 -3.41; N 2.44 2.63 3.08; Ru -2.70 1.72 -3.50; Ti 1.37 -3.66 3.07; Ti -2.93 -2.79 2.96; N -1.72 3.61 3.06; N 4.14 0.06 3.08; Ru 2.69 -2.96 -3.43; Ti -0.03 1.02 5.16; N -0.40 -1.14 5.15; Ti 3.78 -2.05 3.10; Ru 4.03 -0.61 -3.42; Ru -2.72 -2.97 -3.51; Ru -4.07 -0.63 -3.50; Ru 1.33 4.06 -3.43; Ru -1.34 4.08 -3.44; N -4.23 1.84 3.00; Ti -4.64 -0.21 3.00; N 2.06 0.56 5.18; Ru 4.06 -3.73 -1.29; Ru -5.34 1.76 0.74; Ti 1.69 -1.53 5.19; Ru 5.36 -1.39 -1.33; Ru -4.09 -3.75 -1.37; N -2.12 1.42 5.12; Ti -2.49 -0.73 5.12; Ru -4.08 4.07 0.54; Ru 1.32 0.93 -5.56; Ru -0.02 -1.40 -5.63; Ru -1.36 0.94 -5.63; Ti 4.47 2.29 3.06; Ru 4.14 4.13 0.93; N 0.34 3.13 5.18; Ti -0.77 -3.29 5.12; N 3.41 -4.12 3.14; Ti -3.76 3.94 2.97; Ru 5.44 -2.90 0.97; Ru 2.68 -1.40 -5.54; Ti 2.43 2.66 5.19; Ru -2.70 -1.40 -5.64; Ru -0.04 3.26 -5.59; N 1.32 -3.69 5.17; Ti -1.75 3.55 5.16; N -2.86 -2.85 5.10; Ru -5.45 3.27 -1.40; Ti 4.15 0.10 5.17; Ru -5.43 1.72 -3.47; Ru 4.04 4.06 -3.45; N 3.78 -2.00 5.18; Ru -4.06 4.05 -3.50; N -4.57 -0.29 5.12; Ru 1.32 -3.75 -5.61; Ru -1.35 -3.74 -5.62; Ti -4.21 1.86 5.13; Ru 4.05 0.95 -5.54; Ru 2.70 3.29 -5.54; Ru -4.05 0.93 -5.63; N 5.84 -2.47 3.05; Ru 5.39 -2.95 -3.44; Ru -2.71 3.28 -5.62; N 4.52 2.26 5.15; N -0.03 0.98 7.27; Ti -0.40 -1.17 7.25; Ti 3.41 -4.11 5.21; N -3.85 3.97 5.10; Ti 2.06 0.57 7.29; N 1.69 -1.57 7.30; Ti -2.12 1.38 7.23; N -2.49 -0.72 7.23; Ti 5.45 -4.59 3.09; Ru 4.04 -3.73 -5.54; Ru -4.06 -3.74 -5.60; Ru 1.33 -0.62 -7.74; Ru 5.41 -1.39 -5.58; Ti 0.34 3.14 7.30; Ru 0.00 1.72 -7.77; Ru -1.36 -0.59 -7.84; N -0.77 -3.28 7.24; N -5.99 4.37 3.02; N 2.43 2.69 7.31; Ti 5.87 -2.43 5.15; Ru 2.68 1.73 -7.59; N -1.76 3.53 7.25; Ti -2.86 -2.81 7.22; Ti 1.31 -3.70 7.27; Ru -0.01 -2.93 -7.79; N 4.14 0.14 7.29; Ru -2.71 1.72 -7.81; Ti 3.78 -2.01 7.28; Ru -5.41 3.27 -5.61; Ti -4.58 -0.25 7.24; N -4.21 1.85 7.24; Ru 2.67 -2.96 -7.65; Ru 4.05 -0.61 -7.61; Ru 1.31 4.06 -7.60; Ru -2.71 -2.99 -7.79; Ru -4.05 -0.65 -7.80; N 5.50 -4.55 5.18; Ti 4.52 2.28 7.26; Ru -1.36 4.07 -7.76; Ti -5.93 4.42 5.12; N 3.42 -4.13 7.32; Ti -3.84 3.96 7.21; Ti -0.08 1.01 9.35; N -0.42 -1.22 9.33; Ru -5.38 1.71 -7.73; Ru 4.08 4.08 -7.68; N 2.01 0.54 9.41; N 5.87 -2.41 7.26; Ti 1.62 -1.51 9.39; Ru -4.07 4.05 -7.76; N -2.12 1.35 9.34; Ti -2.48 -0.72 9.33; Ru 5.43 -2.95 -7.65; N 0.28 3.08 9.39; Ti -0.77 -3.32 9.34; Ru 1.49 0.96 -9.86; Ru -0.01 -1.26 -10.01; Ru -1.39 1.09 -9.97; Ti 2.49 2.64 9.45; Ti -1.80 3.50 9.35; N -2.87 -2.78 9.34; Ru 2.75 -1.40 -9.68; N 1.28 -3.76 9.36; Ti 5.50 -4.57 7.30; Ti 4.21 0.07 9.40; N -5.93 4.40 7.24; N 3.81 -1.99 9.41; Ti -4.21 1.89 9.31; N -4.57 -0.22 9.33; Ru -2.73 -1.54 -9.97; Ru 2.67 3.29 -9.58; Ru 4.02 0.94 -9.64; Ru 0.11 3.34 -9.95; Ru -1.40 -3.81 -9.83; Ru 1.38 -3.66 -9.99; Ru -2.78 3.30 -9.83; Ti 3.33 -4.07 9.44; N -3.85 3.97 9.30; Ru -4.08 0.84 -10.00; Ti -4.90 -2.44 9.35; Ru 4.06 -3.75 -9.59; Ru 5.31 -1.43 -9.80; N -6.27 2.32 9.35; N 5.56 -4.52 9.39; Ru -5.46 3.22 -10.01; Ti -5.89 4.43 9.32; Ru 6.65 -3.80 -9.97"}, "run_times": ["relaxations with the learned potential PET-MAD, which propose the guest's sites, 4 runs (96 to 184 atoms): 67 to 505 s each on 16 vCPUs (AMD EPYC, Intel Xeon).", "r²SCAN relaxation, 4 runs (96 to 97 atoms): 80 to 217 s each on 8 vCPUs (AMD EPYC).", "r²SCAN single point, with a search for lower electronic states, in the DFT code, 3 runs (96 to 97 atoms): 664 to 956 s each on 8 vCPUs (AMD EPYC).", "PBEsol stresses of the perfect crystal, for its lattice, in the DFT code (2 atoms): 13 s on 16 vCPUs (AMD EPYC).", "PBEsol single point, with a search for lower electronic states, in the DFT code, 2 runs (96 to 97 atoms): 562 to 578 s each on 8 vCPUs (AMD EPYC).", "RPBE stresses of the perfect crystal, for its lattice, in the DFT code (2 atoms): 13 s on 16 vCPUs (AMD EPYC).", "RPBE single point, with a search for lower electronic states, in the DFT code, 2 runs (96 to 97 atoms): 537 to 588 s each on 8 vCPUs (AMD EPYC, Intel Xeon).", "r²SCAN relaxation, 16 runs (184 to 185 atoms): 249 to 1,559 s each on 16 vCPUs (AMD EPYC, AMD EPYC 9755, Intel Xeon).", "r²SCAN single point, with a search for lower electronic states, in the DFT code, 7 runs (184 to 185 atoms): 1,580 to 4,705 s each on 16 vCPUs (AMD EPYC, AMD EPYC 9755, Intel Xeon).", "PBEsol single point, with a search for lower electronic states, in the DFT code, 4 runs (185 atoms): 1,099 to 2,755 s each on 16 vCPUs (AMD EPYC, AMD EPYC 9755, Intel Xeon).", "PBEsol single point, with a search for lower electronic states, in the DFT code, 2 runs (184 atoms): 29 to 40 s each on one H200.", "RPBE single point, with a search for lower electronic states, in the DFT code (185 atoms): 2,098 s on 16 vCPUs (Intel Xeon).", "RPBE single point, with a search for lower electronic states, in the DFT code, 2 runs (184 atoms): 37 to 39 s each on one H200.", "r²SCAN relaxation (184 atoms): 20 s on one H200.", "r²SCAN single point, with a search for lower electronic states, in the DFT code (184 atoms): 73 s on one H200.", "r²SCAN single point, with a search for lower electronic states, in the DFT code, 4 runs (185 atoms): 1,558 to 4,901 s each on 32 vCPUs (AMD EPYC, AMD EPYC 9755, Intel Xeon).", "RPBE single point, with a search for lower electronic states, in the DFT code, in which at least one calculation stopped for want of memory, 3 runs: 149 to 349 s each on 16 vCPUs (AMD EPYC 9R45, Intel Xeon).", "RPBE single point, with a search for lower electronic states, in the DFT code, 3 runs (185 atoms): 593 to 780 s each on 32 vCPUs (AMD EPYC)."]}